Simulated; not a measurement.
{"film": "amorphous Na₂Si₂O₅", "gas": "HF", "bond": "Si–O", "reaction": "Si–O + HF → Si–F + H–O", "method": "Plane-wave PAW DFT in VASP 6.6.1, at Γ, in fixed periodic cells with one molecule and no spin. The learned potential PET-MAD, with D3(BJ), proposed paths from each bond's roomiest sides, chose the bonds that DFT repeats, and chose the optimiser's steps. r²SCAN+rVV10 converged every minimum and saddle on its own forces at 400 eV, and relaxed down both sides of each saddle. Vibrations, and the energies that an outcome or a doubt quotes, are also at those settings. The other energies are single points at those structures, at 600 eV and with harder PAW datasets for most non-metals, in r²SCAN+rVV10, r²SCAN, rev-vdW-DF2 and PBE0-D3(BJ), of which the last three may prefer other structures. The top and the products were also tried as a triplet and with opposed spins, in r²SCAN+rVV10.", "cells": "The film is modelled by 6 periodic cells, with no surface, which were chosen from 8 for a low energy, a wide gap and few dangling bonds. First the learned potential PET-MAD-S 1.6 quenched them from the melt at a median of about 70 K/ps, with springs to keep hot anions from pairing. r²SCAN, in an earlier build of our DFT code, then aged each by keeping whichever of over 100 local disturbances lowered it, and r²SCAN+rVV10 relaxed it to zero stress. This record uses 3 of them, with their atoms relaxed again in VASP.", "atoms_in_a_cell": {"Na": 24, "O": 60, "Si": 24}, "check_against_measurements": "These reactions missed our check against the literature, which is thin, and covers only H₂O and H₂ at Si–O, Ge–O, Si–Si and Si–N. With zero-point energies, r²SCAN+rVV10's lowest energies of reaction were 0.5 to 1.6 eV under four measured enthalpies, in silica, a sodium silicate and amorphous silicon, with one sign right. That mean error of 1.1 eV, or 530% of their size, misses both our first mark of 35% and the looser 0.3 eV that replaced it. Looking afterwards, we found each measured value between our lowest and typical ones, so these quickly made cells' most strained bonds are probably weaker than those that such measurements see. Only two of three measured orders were right, as H₂ came out harder to free from silicon than from its nitride. Two barriers met their mark of 25% on average, which says little: H₂'s release from silicon was 36% too high, and SiO₂'s typical barrier for H₂O matched a value that a model only extrapolates from the growth of cracks.", "known_errors": "In 14 such reactions of small molecules, all four functionals put the top too low against CCSD(T), by 0.16 to 0.23 eV on average (12 to 18%). So their agreement doesn't bound the error, and a rate may be 10³ to 10⁴ times too high at 25 °C, though tunnelling would raise the true one. Their energies of reaction were 0.03 to 0.05 eV off (4 to 8%). At 26 bonds in films, none of them a sulphide or selenide, our second DFT code agreed in r²SCAN+rVV10 to about 0.01 eV (1 to 2%). So did a 2×2×2 mesh, but for In₂O₃ and silicon's Si–Si, where it was 0.05 to 0.08 eV higher (3 to 13%). The search can miss the molecule's lowest pose near a bond, which leaves a barrier too low. The rest is by the learned potential. In a cell twice as wide, tops moved by 0.05 eV on average (3%) and products by 0.08 eV (13%), mostly down. The choice of random bonds leaves a typical value unsure by about 0.2 eV (11% of a top, and 27% of an energy of reaction), and a lowest value depends on these cells' few most strained bonds. The search is less sure in a film with a metal. In three of six such cases, twice the effort found a top or products 0.3 to 0.4 eV lower (about half the lowest values' mean size). It moved medians by up to 0.4 eV (45% of their mean size) for H₂O, and by up to 1.9 eV (160%) for HBr in Al₂O₃, so a large molecule's typical values in a dense film mean little.", "definitions": "The molecule H–Y splits across one of the film's bonds M–X, to give M–Y and X–H. Here M is Si, X is O, and Y is the molecule's F. In a silicate X may have no second Si, so that the reaction there cuts no bridge between two Si. Energies over the free gas include the strain of making room in a cell of fixed volume, which a surface would spare, and which can outweigh the bonds' own energies in a dense film or for a large molecule. The molecule reacts alone, inside the film. A second molecule, a surface, a charge or a radical can lower the barrier greatly. Other reactions, as where H goes to an atom that isn't bonded to M, weren't searched, and may be easier or end lower. These products too may lie lower once they have moved further apart. The top is the path's highest saddle, and the barrier counts from the lowest minimum found before it, which is usually the intact molecule near the bond or bound to M. Its way through the film to that minimum isn't included, and may be the slower step. The potential also proposed other forms of the molecule and of the products near the path's two ends, and the ways between those and the path weren't followed. The energy of reaction is that of the products' lowest form found. Where the film relaxed lower once the gas was taken away, energies count from that. Rates are for one bond, by harmonic transition-state theory, with no tunnelling or back reaction. Only the molecule, M, X and X's own H vibrate, none more softly than 60 cm⁻¹. A prefactor goes with the barrier as given, and so holds the zero-point term. The rate at 1 bar is the rate once there times the chance that a molecule is there, in equilibrium with an ideal gas, and free energies have each gas at 1 bar. The film needn't last at these temperatures.", "search": "The cells have 288 such bonds. The potential searched 24 at random, and 24 more whose tops or products were their cell's lowest in a quicker look at the rest. At the random ones it found a saddle at 16, no path at 4, products that didn't last at 3 and the molecule splitting at another bond first at 1. Those counts aren't DFT's. At each bond with a barrier the potential then tried eight more poses of the intact molecule, and any in which the film had moved far or settled was passed over. DFT relaxed the lowest if it looked likely to add at least 0.08 eV and a tenth to the barrier, beyond any lasting change of the film at the path's start. ", "summary_eV": {"the lowest top over the free gas": {"note": "Of the 6 bonds studied, the molecule splits at another bond first at 1 and falls apart with no barrier once it's put there at 1. The lowest start with no barrier lies about 0.8 eV under the free gas, in r²SCAN+rVV10."}, "the barrier at the bond with the lowest top": {"note": "Of the 6 bonds studied, the molecule splits at another bond first at 1 and falls apart with no barrier once it's put there at 1."}, "the lowest energy of reaction": {"r²SCAN+rVV10": -1.46, "r²SCAN": -1.31, "rev-vdW-DF2": -1.3, "PBE0-D3(BJ)": -1.34, "note": "M and X stay bonded."}, "a typical top over the free gas": {"r²SCAN+rVV10": 0.67, "r²SCAN": 0.85, "rev-vdW-DF2": 0.83, "PBE0-D3(BJ)": 0.87, "note": "It's over 3 bonds. A doubt at one of them: The path's own end is only 0.14 eV under its top, so the way on to the products' lowest form may pass higher."}, "a typical barrier": {"r²SCAN+rVV10": 1.52, "r²SCAN": 1.54, "rev-vdW-DF2": 1.48, "PBE0-D3(BJ)": 1.58, "note": "It's over 3 bonds. A doubt at one of them: The path's own end is only 0.14 eV under its top, so the way on to the products' lowest form may pass higher."}, "a typical energy of reaction": {"r²SCAN+rVV10": -0.19, "r²SCAN": -0.01, "rev-vdW-DF2": -0.03, "PBE0-D3(BJ)": 0.02, "note": "It's over 3 bonds."}}, "methods_agree_on": {"the sign of the lowest energy of reaction": true, "the sign of a typical energy of reaction": false, "the order of the bonds' tops": true, "the order of their energies of reaction": true}, "bonds": [{"cell": 1, "atoms_M_and_X": [85, 79], "chosen_for": "low products", "outcome": "By DFT, the molecule splits at another bond first, so only these products are given, as DFT relaxed them from the potential's. M and X stay bonded in the products.", "over_the_free_gas_and_the_bare_film_eV": {"products": {"r²SCAN+rVV10": -1.46, "r²SCAN": -1.31, "rev-vdW-DF2": -1.3, "PBE0-D3(BJ)": -1.34}}, "r²SCAN+rVV10": {"zero-point_energies_to_add_eV": {"products": 0.1}, "bare_film": {"M's_neighbours_Å": "O 1.58, O 1.58, O 1.74, O 1.74", "X's_neighbours_Å": "Si 1.58, Na 2.20, Na 2.23, Na 2.46", "angles_at_X_from_M_degrees": [98, 104, 114], "distances_Å": {"M–X": 1.58}, "Bader_charges": {"M": 3.18, "X": -1.61}, "gap_at_Γ_eV": {"r²SCAN+rVV10": 4.21, "PBE0-D3(BJ)": 6.2}}, "products": {"distances_Å": {"M–X": 1.67, "M–Y": 1.83, "Y–H": 3.15, "X–H": 1.01}, "Bader_charges": {"M": 3.22, "X": -1.52, "Y": -0.9, "H": 0.66}, "Y's_neighbours_Å": "Si 1.83, Na 2.23, Na 2.23, Na 2.41, Na 2.74, Na 2.80", "other_bonds_changed": {"made": {"Na–O": 5, "Na–F(Y)": 3}, "parted": {"Na–O": 8, "Na–O(X)": 1}}, "gap_at_Γ_eV": {"r²SCAN+rVV10": 4.12, "PBE0-D3(BJ)": 6.1}}, "atoms_about_M_in_the_products_Å": "Si(M) 0.00 0.00 0.00; O 1.00 1.09 0.58; O(X) 0.56 -1.55 -0.25; O -1.68 0.15 -0.31; F(Y) -0.56 -0.50 1.67; O 0.12 0.57 -1.77; H(H) 1.55 -1.51 -0.43; Si -1.51 0.61 -1.94; Na -1.38 -2.46 0.53; Na 0.31 2.76 -0.93; Na 2.16 -1.11 1.88; O 3.02 -0.95 -0.57; Na 0.63 1.77 2.63; Na 1.90 -0.61 -2.60; Na -2.66 0.17 2.00; Na -0.63 -1.76 3.50; O 0.86 0.05 4.04; O -2.98 -2.06 2.30; Si 4.45 -1.44 -1.01", "rates": {"25 °C": {"free_energy_of_reaction_eV": -0.94}, "400 °C": {"free_energy_of_reaction_eV": -0.35}, "900 °C": {"free_energy_of_reaction_eV": 0.42}}}}, {"cell": 1, "atoms_M_and_X": [93, 53], "chosen_for": "being typical", "outcome": "The path has one saddle. The barrier counts from another minimum of the molecule's, which lies 0.14 eV under the path's start. The molecule rests on another atom than M, and the barrier includes its move from there, where it may split more easily. The products' lowest form is 0.82 eV under the path's own end. M and X are still bonded at the path's end, so any barrier to their parting isn't included.", "over_the_free_gas_and_the_bare_film_eV": {"before the top": {"r²SCAN+rVV10": -0.32, "r²SCAN": -0.17, "rev-vdW-DF2": -0.12, "PBE0-D3(BJ)": -0.19}, "top": {"r²SCAN+rVV10": 0.78, "r²SCAN": 0.95, "rev-vdW-DF2": 0.95, "PBE0-D3(BJ)": 0.95}, "products": {"r²SCAN+rVV10": -0.24, "r²SCAN": -0.07, "rev-vdW-DF2": 0.0, "PBE0-D3(BJ)": -0.03}}, "barrier_eV": {"r²SCAN+rVV10": 1.1, "r²SCAN": 1.12, "rev-vdW-DF2": 1.07, "PBE0-D3(BJ)": 1.14}, "r²SCAN+rVV10": {"zero-point_energies_to_add_eV": {"before the top": 0.08, "top": 0.05, "products": 0.12}, "top's_imaginary_wavenumber_with_the_rest_of_the_film_held_per_cm": 123, "bare_film": {"M's_neighbours_Å": "O 1.60, O 1.60, O 1.61, O 1.67", "X's_neighbours_Å": "Si 1.61, Si 1.63", "angles_at_X_from_M_degrees": [162], "distances_Å": {"M–X": 1.61}, "Bader_charges": {"M": 3.26, "X": -1.66}, "gap_at_Γ_eV": {"r²SCAN+rVV10": 4.21, "PBE0-D3(BJ)": 6.2}}, "before the top": {"distances_Å": {"M–X": 1.61, "M–Y": 3.73, "Y–H": 0.97, "X–H": 2.66}, "Bader_charges": {"M": 3.26, "X": -1.66, "Y": -0.8, "H": 0.74}, "Y's_neighbours_Å": "H 0.97, Na 2.17, Na 2.49", "other_bonds_changed": {"made": {"Na–F(Y)": 2}}, "gap_at_Γ_eV": {"r²SCAN+rVV10": 4.1, "PBE0-D3(BJ)": 6.09}}, "top": {"distances_Å": {"M–X": 1.75, "M–Y": 2.0, "Y–H": 1.42, "X–H": 1.04}, "Bader_charges": {"M": 3.27, "X": -1.57, "Y": -0.84, "H": 0.7}, "other_bonds_changed": {"made": {"Na–F(Y)": 1}, "parted": {"Na–O": 1}}, "gap_at_Γ_eV": {"r²SCAN+rVV10": 4.2, "PBE0-D3(BJ)": 6.17}}, "products": {"distances_Å": {"M–X": 3.72, "M–Y": 1.62, "Y–H": 1.8, "X–H": 0.97}, "Bader_charges": {"M": 3.25, "X": -1.5, "Y": -0.87, "H": 0.67}, "Y's_neighbours_Å": "Si 1.62", "other_bonds_changed": {"made": {"Na–O": 2, "Na–O(X)": 2}, "parted": {"Na–O": 3}}, "gap_at_Γ_eV": {"r²SCAN+rVV10": 4.28, "PBE0-D3(BJ)": 6.25}}, "atoms_about_M_at_the_top_Å": "Si(M) 0.00 0.00 0.00; O -0.15 0.38 1.53; O 0.09 1.04 -1.21; O 1.62 -0.48 0.08; O(X) -0.73 -1.59 -0.08; F(Y) -1.98 0.22 -0.15; H(H) -1.68 -1.17 -0.02; Si -0.59 -3.26 -0.41; O -1.71 -1.35 -2.80; O 0.75 -3.28 -1.34; Na -3.28 1.56 0.97; Na -2.92 0.77 -2.85; O -1.89 -3.50 -1.39; O -0.55 -4.12 0.89; Si -2.76 -2.40 -2.24; O -3.87 -1.63 -1.35; O -3.52 2.41 -1.21; O -3.79 -2.59 1.11", "rates": {"25 °C": {"log10_prefactor_per_s": 12.8, "log10_rate_once_there_per_s": -5.9, "log10_rate_at_1_bar_per_s": -8.5, "its_range_over_the_methods": [-11.5, -8.5], "free_energy_of_reaction_eV": 0.29}, "400 °C": {"log10_prefactor_per_s": 12.5, "log10_rate_once_there_per_s": 4.2, "log10_rate_at_1_bar_per_s": -1.0, "its_range_over_the_methods": [-2.3, -1.0], "free_energy_of_reaction_eV": 0.87}, "900 °C": {"log10_prefactor_per_s": 12.4, "log10_rate_once_there_per_s": 7.6, "log10_rate_at_1_bar_per_s": 1.7, "its_range_over_the_methods": [0.9, 1.7], "free_energy_of_reaction_eV": 1.62}}}, "doubts": ["Some of these results are doubtful; see the notes after them."], "notes_on_the_results": {"doubts": ["The path's own end is only 0.14 eV under its top, so the way on to the products' lowest form may pass higher."]}}, {"cell": 1, "atoms_M_and_X": [95, 61], "chosen_for": "a low top", "outcome": "Once put beside the bond, the molecule falls apart with no barrier. It was let go from a structure that the potential had relaxed with the molecule held together, which is no minimum, and which r²SCAN+rVV10 at 400 eV puts about 0.8 eV under the free gas. It then stops short of the products, which lie past a saddle lower than that start. The products' lowest form is 0.09 eV under the path's own end. M and X stay bonded in the products.", "over_the_free_gas_and_the_bare_film_eV": {"products": {"r²SCAN+rVV10": -1.0, "r²SCAN": -0.83, "rev-vdW-DF2": -0.82, "PBE0-D3(BJ)": -0.86}}, "r²SCAN+rVV10": {"zero-point_energies_to_add_eV": {"products": 0.07}, "each_step's_start,_saddle_and_end_over_the_path's_start,_at_the_search's_settings,_eV": [[-0.06, -0.03, -0.18]], "bare_film": {"M's_neighbours_Å": "O 1.57, O 1.63, O 1.63, O 1.64", "X's_neighbours_Å": "Si 1.57, Na 2.24, Na 2.28, Na 2.34", "angles_at_X_from_M_degrees": [99, 101, 116], "distances_Å": {"M–X": 1.57}, "Bader_charges": {"M": 3.24, "X": -1.61}, "gap_at_Γ_eV": {"r²SCAN+rVV10": 4.21, "PBE0-D3(BJ)": 6.2}}, "products": {"distances_Å": {"M–X": 1.65, "M–Y": 1.9, "Y–H": 3.35, "X–H": 1.04}, "Bader_charges": {"M": 3.28, "X": -1.52, "Y": -0.89, "H": 0.66}, "Y's_neighbours_Å": "Si 1.90, Na 2.22, Na 2.35, Na 2.47", "other_bonds_changed": {"made": {"Na–F(Y)": 3, "Na–O": 3}, "parted": {"Na–O": 4, "Na–O(X)": 1}}, "gap_at_Γ_eV": {"r²SCAN+rVV10": 3.98, "PBE0-D3(BJ)": 5.96}}, "atoms_about_M_in_the_products_Å": "Si(M) 0.00 0.00 0.00; O 1.03 -0.59 -1.12; O 0.28 -0.54 1.53; O(X) -1.37 0.75 -0.52; O 0.91 1.46 0.18; F(Y) -1.03 -1.59 -0.13; H(H) -1.30 1.59 -1.15; Na -2.84 -0.80 -1.15; Na -2.00 -1.32 2.13; Na -1.63 2.84 0.62; O -1.38 2.89 -1.86; Na 0.74 3.65 -1.38; Na -1.36 -3.91 -0.08; Si -1.66 2.85 -3.45", "rates": {"25 °C": {"free_energy_of_reaction_eV": -0.51}, "400 °C": {"free_energy_of_reaction_eV": 0.08}, "900 °C": {"free_energy_of_reaction_eV": 0.84}}}}, {"cell": 2, "atoms_M_and_X": [104, 75], "chosen_for": "a low top", "outcome": "The path has one saddle. The barrier counts from another minimum of the molecule's, which lies 0.03 eV under the path's start. The molecule rests on another atom than M, and the barrier includes its move from there, where it may split more easily. With the rest of the film held, the reacting atoms have no unstable vibration at the top, so their softest stands in for it, and any rate is rougher. M and X stay bonded in the products.", "over_the_free_gas_and_the_bare_film_eV": {"before the top": {"r²SCAN+rVV10": -0.85, "r²SCAN": -0.69, "rev-vdW-DF2": -0.74, "PBE0-D3(BJ)": -0.71}, "top": {"r²SCAN+rVV10": -0.78, "r²SCAN": -0.62, "rev-vdW-DF2": -0.67, "PBE0-D3(BJ)": -0.63}, "products": {"r²SCAN+rVV10": -1.19, "r²SCAN": -1.04, "rev-vdW-DF2": -1.03, "PBE0-D3(BJ)": -1.08}}, "barrier_eV": {"r²SCAN+rVV10": 0.07, "r²SCAN": 0.07, "rev-vdW-DF2": 0.07, "PBE0-D3(BJ)": 0.08}, "r²SCAN+rVV10": {"zero-point_energies_to_add_eV": {"before the top": 0.06, "top": 0.08, "products": 0.11}, "bare_film": {"M's_neighbours_Å": "O 1.57, O 1.61, O 1.68, O 1.68", "X's_neighbours_Å": "Si 1.57, Na 2.30, Na 2.31, Na 2.54", "angles_at_X_from_M_degrees": [94, 99, 127], "distances_Å": {"M–X": 1.57}, "Bader_charges": {"M": 3.22, "X": -1.61}, "gap_at_Γ_eV": {"r²SCAN+rVV10": 4.05, "PBE0-D3(BJ)": 6.0}}, "before the top": {"distances_Å": {"M–X": 1.57, "M–Y": 3.2, "Y–H": 1.01, "X–H": 2.81}, "Bader_charges": {"M": 3.22, "X": -1.61, "Y": -0.81, "H": 0.72}, "Y's_neighbours_Å": "H 1.01, Na 2.45, Na 2.57", "other_bonds_changed": {"made": {"Na–F(Y)": 2}}, "gap_at_Γ_eV": {"r²SCAN+rVV10": 4.04, "PBE0-D3(BJ)": 6.0}}, "top": {"distances_Å": {"M–X": 1.65, "M–Y": 2.46, "Y–H": 1.66, "X–H": 1.0}, "Bader_charges": {"M": 3.24, "X": -1.5, "Y": -0.86, "H": 0.66}, "other_bonds_changed": {"made": {"Na–O": 1, "Na–F(Y)": 3}, "parted": {"Na–O": 1}}, "gap_at_Γ_eV": {"r²SCAN+rVV10": 4.04, "PBE0-D3(BJ)": 5.99}}, "products": {"distances_Å": {"M–X": 1.67, "M–Y": 1.74, "Y–H": 2.32, "X–H": 1.0}, "Bader_charges": {"M": 3.26, "X": -1.5, "Y": -0.89, "H": 0.65}, "Y's_neighbours_Å": "Si 1.74, Na 2.62", "other_bonds_changed": {"made": {"Na–F(Y)": 1, "Na–O": 1}, "parted": {"Na–O(X)": 1, "Na–O": 1}}, "gap_at_Γ_eV": {"r²SCAN+rVV10": 4.05, "PBE0-D3(BJ)": 6.01}}, "atoms_about_M_at_the_top_Å": "Si(M) 0.00 0.00 0.00; O -1.12 -1.06 0.39; O(X) 1.33 -0.62 -0.76; O 0.33 1.14 1.15; O -0.66 0.90 -1.25; H(H) 1.76 -1.13 -0.02; F(Y) 1.34 -1.34 1.57; Si -1.52 2.22 -0.79; Si 0.86 2.69 0.74; Na 1.55 1.20 -2.32; Na 3.07 0.54 1.22; Na 0.82 -3.43 0.33; Na 1.78 -1.92 -2.70; Na 0.82 -1.88 3.76; O 2.97 -3.15 -0.34; O 4.53 -0.82 -0.01; Si 4.21 -2.10 -0.89", "rates": {"25 °C": {"log10_prefactor_per_s": 12.3, "log10_rate_once_there_per_s": 11.1, "log10_rate_at_1_bar_per_s": 11.1, "its_range_over_the_methods": [10.9, 11.1], "free_energy_of_reaction_eV": -0.66}, "400 °C": {"log10_prefactor_per_s": 12.5, "log10_rate_once_there_per_s": 12.0, "log10_rate_at_1_bar_per_s": 10.8, "its_range_over_the_methods": [9.6, 10.8], "free_energy_of_reaction_eV": -0.07}, "900 °C": {"log10_prefactor_per_s": 12.7, "log10_rate_once_there_per_s": 12.4, "log10_rate_at_1_bar_per_s": 8.6, "its_range_over_the_methods": [7.9, 8.6], "free_energy_of_reaction_eV": 0.69}}}, "doubts": ["Some of these results are doubtful; see the notes after them."], "notes_on_the_results": {"doubts": ["The path's stretches weren't all joined by saddles' own descents, so it may have a further hump."]}}, {"cell": 3, "atoms_M_and_X": [98, 52], "chosen_for": "being typical", "outcome": "The path has 2 saddles. The barrier counts from another minimum of the molecule's, which lies 0.77 eV under the path's start. The molecule rests on another atom than M, and the barrier includes its move from there, where it may split more easily.", "over_the_free_gas_and_the_bare_film_eV": {"before the top": {"r²SCAN+rVV10": -1.15, "r²SCAN": -0.99, "rev-vdW-DF2": -0.88, "PBE0-D3(BJ)": -0.98}, "top": {"r²SCAN+rVV10": 0.68, "r²SCAN": 0.85, "rev-vdW-DF2": 0.84, "PBE0-D3(BJ)": 0.89}, "products": {"r²SCAN+rVV10": 0.1, "r²SCAN": 0.29, "rev-vdW-DF2": 0.21, "PBE0-D3(BJ)": 0.33}}, "barrier_eV": {"r²SCAN+rVV10": 1.83, "r²SCAN": 1.84, "rev-vdW-DF2": 1.72, "PBE0-D3(BJ)": 1.87}, "r²SCAN+rVV10": {"zero-point_energies_to_add_eV": {"before the top": 0.05, "top": 0.07, "products": 0.08}, "top's_imaginary_wavenumber_with_the_rest_of_the_film_held_per_cm": 264, "each_step's_start,_saddle_and_end_over_the_path's_start,_at_the_search's_settings,_eV": [[0.0, 1.06, 0.73], [0.73, 0.84, 0.51]], "bare_film": {"M's_neighbours_Å": "O 1.57, O 1.63, O 1.64, O 1.65", "X's_neighbours_Å": "Si 1.61, Si 1.64", "angles_at_X_from_M_degrees": [130], "distances_Å": {"M–X": 1.64}, "Bader_charges": {"M": 3.23, "X": -1.65}, "gap_at_Γ_eV": {"r²SCAN+rVV10": 3.9, "PBE0-D3(BJ)": 5.85}}, "before the top": {"distances_Å": {"M–X": 1.64, "M–Y": 2.84, "Y–H": 1.16, "X–H": 3.4}, "Bader_charges": {"M": 3.24, "X": -1.64, "Y": -0.82, "H": 0.69}, "Y's_neighbours_Å": "H 1.16, Na 2.16, Na 2.26, Na 2.72", "other_bonds_changed": {"made": {"Na–F(Y)": 2}}, "gap_at_Γ_eV": {"r²SCAN+rVV10": 3.94, "PBE0-D3(BJ)": 5.89}}, "top": {"distances_Å": {"M–X": 1.81, "M–Y": 1.97, "Y–H": 1.56, "X–H": 1.0}, "Bader_charges": {"M": 3.23, "X": -1.54, "Y": -0.86, "H": 0.68}, "other_bonds_changed": {"made": {"Na–F(Y)": 2, "Na–O": 2}, "parted": {"Na–O": 2}}, "gap_at_Γ_eV": {"r²SCAN+rVV10": 3.99, "PBE0-D3(BJ)": 5.96}}, "products": {"distances_Å": {"M–X": 3.04, "M–Y": 1.63, "Y–H": 2.74, "X–H": 1.02}, "Bader_charges": {"M": 3.24, "X": -1.53, "Y": -0.88, "H": 0.68}, "Y's_neighbours_Å": "Si 1.63, Na 2.55", "other_bonds_changed": {"made": {"Na–O": 4, "Na–O(X)": 1, "Na–F(Y)": 1}, "parted": {"Na–O": 2}}, "gap_at_Γ_eV": {"r²SCAN+rVV10": 3.94, "PBE0-D3(BJ)": 5.92}}, "atoms_about_M_at_the_top_Å": "Si(M) 0.00 0.00 0.00; O -0.83 -1.31 0.32; O 0.94 0.25 -1.31; O 1.25 -0.10 1.17; O(X) -0.41 1.64 0.66; F(Y) -1.45 0.75 -1.10; H(H) -0.94 1.89 -0.15; Na -2.87 -0.98 -0.77; Si -1.19 2.08 2.08; O -2.24 0.94 2.49; O -0.05 2.19 3.19; O -0.83 0.40 -3.84; O -4.01 0.68 0.44; Na -3.48 2.31 -1.10; O -0.14 4.33 -0.06; O -1.87 3.49 1.80; Si -1.59 4.67 0.65", "rates": {"25 °C": {"log10_prefactor_per_s": 12.4, "log10_rate_once_there_per_s": -18.6, "log10_rate_at_1_bar_per_s": -18.6, "its_range_over_the_methods": [-19.2, -16.6], "free_energy_of_reaction_eV": 0.61}, "400 °C": {"log10_prefactor_per_s": 12.8, "log10_rate_once_there_per_s": -0.9, "log10_rate_at_1_bar_per_s": -1.0, "its_range_over_the_methods": [-1.9, -1.0], "free_energy_of_reaction_eV": 1.2}, "900 °C": {"log10_prefactor_per_s": 13.0, "log10_rate_once_there_per_s": 5.1, "log10_rate_at_1_bar_per_s": 2.2, "its_range_over_the_methods": [1.3, 2.2], "free_energy_of_reaction_eV": 1.97}}}}, {"cell": 3, "atoms_M_and_X": [108, 44], "chosen_for": "being typical", "outcome": "The path has 2 saddles. The molecule rests on another atom than M, and the barrier includes its move from there, where it may split more easily. With the rest of the film held, the reacting atoms have no unstable vibration at the top, so their softest stands in for it, and any rate is rougher.", "over_the_free_gas_and_the_bare_film_eV": {"before the top": {"r²SCAN+rVV10": -1.08, "r²SCAN": -0.94, "rev-vdW-DF2": -0.94, "PBE0-D3(BJ)": -0.96}, "top": {"r²SCAN+rVV10": 0.55, "r²SCAN": 0.73, "rev-vdW-DF2": 0.71, "PBE0-D3(BJ)": 0.77}, "products": {"r²SCAN+rVV10": -0.43, "r²SCAN": -0.25, "rev-vdW-DF2": -0.29, "PBE0-D3(BJ)": -0.24}}, "barrier_eV": {"r²SCAN+rVV10": 1.63, "r²SCAN": 1.67, "rev-vdW-DF2": 1.65, "PBE0-D3(BJ)": 1.73}, "r²SCAN+rVV10": {"zero-point_energies_to_add_eV": {"before the top": 0.05, "top": 0.08, "products": 0.11}, "each_step's_start,_saddle_and_end_over_the_path's_start,_at_the_search's_settings,_eV": [[0.0, 1.59, 1.58], [1.58, 1.65, 0.68]], "bare_film": {"M's_neighbours_Å": "O 1.57, O 1.64, O 1.67, O 1.67", "X's_neighbours_Å": "Si 1.64, Si 1.67", "angles_at_X_from_M_degrees": [128], "distances_Å": {"M–X": 1.67}, "Bader_charges": {"M": 3.23, "X": -1.66}, "gap_at_Γ_eV": {"r²SCAN+rVV10": 3.9, "PBE0-D3(BJ)": 5.85}}, "before the top": {"distances_Å": {"M–X": 1.71, "M–Y": 3.45, "Y–H": 1.04, "X–H": 1.34}, "Bader_charges": {"M": 3.22, "X": -1.61, "Y": -0.82, "H": 0.72}, "Y's_neighbours_Å": "H 1.04, Na 2.34, Na 2.40, Na 2.61", "other_bonds_changed": {"made": {"Na–F(Y)": 3}, "parted": {"Na–O": 1}}, "gap_at_Γ_eV": {"r²SCAN+rVV10": 4.06, "PBE0-D3(BJ)": 6.0}}, "top": {"distances_Å": {"M–X": 2.21, "M–Y": 1.71, "Y–H": 1.89, "X–H": 0.97}, "Bader_charges": {"M": 3.23, "X": -1.48, "Y": -0.88, "H": 0.65}, "other_bonds_changed": {"made": {"Na–F(Y)": 1, "Na–O": 1}}, "gap_at_Γ_eV": {"r²SCAN+rVV10": 3.75, "PBE0-D3(BJ)": 5.73}}, "products": {"distances_Å": {"M–X": 3.94, "M–Y": 1.65, "Y–H": 1.71, "X–H": 0.97}, "Bader_charges": {"M": 3.24, "X": -1.48, "Y": -0.88, "H": 0.65}, "Y's_neighbours_Å": "Si 1.65, Na 2.54", "other_bonds_changed": {"made": {"Na–O(X)": 1, "Na–F(Y)": 1}}, "gap_at_Γ_eV": {"r²SCAN+rVV10": 4.0, "PBE0-D3(BJ)": 5.95}}, "atoms_about_M_at_the_top_Å": "Si(M) 0.00 0.00 0.00; O 0.16 1.24 0.97; O -1.59 -0.35 -0.28; O 0.27 -1.55 0.64; F(Y) 1.55 0.03 -0.71; O(X) -0.14 0.66 -2.11; H(H) 0.81 0.67 -2.32; Si 1.66 -2.24 1.13; O 2.74 -2.30 -0.14; Si -1.17 0.34 -3.37; O -2.53 -0.16 -2.73; Na 3.17 -0.91 -1.91; O 1.86 -1.45 -3.73; O -0.56 -0.80 -4.35; O -1.19 1.71 -4.18", "rates": {"25 °C": {"log10_prefactor_per_s": 11.8, "log10_rate_once_there_per_s": -15.7, "log10_rate_at_1_bar_per_s": -15.7, "its_range_over_the_methods": [-17.5, -15.7], "free_energy_of_reaction_eV": 0.09}, "400 °C": {"log10_prefactor_per_s": 12.4, "log10_rate_once_there_per_s": 0.2, "log10_rate_at_1_bar_per_s": 0.1, "its_range_over_the_methods": [-1.1, 0.1], "free_energy_of_reaction_eV": 0.66}, "900 °C": {"log10_prefactor_per_s": 12.6, "log10_rate_once_there_per_s": 5.6, "log10_rate_at_1_bar_per_s": 2.8, "its_range_over_the_methods": [1.9, 2.8], "free_energy_of_reaction_eV": 1.38}}}}], "run_times": ["r²SCAN+rVV10 relaxation of the film alone, in VASP, 3 runs (108 atoms): 309 to 1,136 s each on 16 vCPUs (AMD EPYC, Intel Xeon).", "a search for the reaction's paths with the learned potential PET-MAD and D3(BJ), 3 runs (110 atoms): 5,678 to 7,388 s each on 8 vCPUs (AMD EPYC, Intel Xeon).", "r²SCAN+rVV10 search for the saddle and its two sides, in VASP, with the learned potential PET-MAD choosing the steps, 6 runs (110 atoms): 2,188 to 10,113 s each on 16 vCPUs (AMD EPYC, Intel Xeon).", "r²SCAN+rVV10 relaxation of the products, in VASP, with the learned potential PET-MAD choosing the steps, 6 runs (110 atoms): 333 to 1,174 s each on 16 vCPUs (AMD EPYC, Intel Xeon).", "single points in r²SCAN+rVV10, then rev-vdW-DF2, then r²SCAN, then PBE0-D3(BJ), in VASP, 18 runs (2 to 110 atoms): 238 to 1,935 s each on 16 vCPUs (AMD EPYC, Intel Xeon).", "r²SCAN+rVV10 vibrations of the reacting atoms, by finite differences, in VASP, 20 runs (108 to 110 atoms): 727 to 2,992 s each on 16 vCPUs (AMD EPYC, Intel Xeon).", "r²SCAN+rVV10 single points with no spin, opposed spins and as a triplet, in VASP, 10 runs (110 atoms): 1,046 to 3,222 s each on 16 vCPUs (AMD EPYC, Intel Xeon).", "r²SCAN+rVV10 relaxation of the film once the gas is taken out, in VASP, with the learned potential PET-MAD choosing the steps, 7 runs (108 atoms): 376 to 1,130 s each on 16 vCPUs (AMD EPYC, Intel Xeon).", "a search for the molecule's other poses with the learned potential PET-MAD and D3(BJ), 4 runs (110 atoms): 97 to 121 s each on 4 vCPUs (AMD EPYC).", "r²SCAN+rVV10 relaxation of the intact molecule, in VASP, with the learned potential PET-MAD choosing the steps (110 atoms): 309 s on 16 vCPUs (AMD EPYC).", "r²SCAN+rVV10 relaxation and vibrations of the free gas, in VASP (2 atoms): 341 s on 16 vCPUs (Intel Xeon)."]}